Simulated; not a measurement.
{"formula": "KSrHgI5", "space_group": "C2/c", "property": "orbital make-up of the electronic states", "method": {"name": "r²SCAN+rVV10, with Löwdin's projections of the states", "program": "our DFT code", "known_error": "In our tests on 61 crystals, our DFT code and VASP agreed within 0.05 eV on a centre and 1 point on a share nine times in ten, but another choice of orbitals often changes a share by 10 to 60% of itself, and typically moves a centre by 0.1 eV, or by 0.3 for an early metal's d and 0.7 for a metal's p."}, "notes": ["Our DFT code projects the states on free atoms' orbitals, made orthogonal by Löwdin's method, and our own script averages over energy, so counts and shares are approximate.", "A shell's centre is the mean energy of the middle 80% of its filled states, over all its element's atoms, and its marks are the means around their 10% and 90% points. Its count includes its share of the bonds, so a formally empty shell has one too.", "Energies are from the valence-band top, and states are counted down to −17 eV. A shell may have gaps between its marks, so its centre is a mean and needn't be a level. Weight in a distant band can pull a mark far out, and the centre too.", "The shares of the highest filled and the lowest empty state are means over any states that are degenerate with them. Those within 0.3 eV can differ, since a flatter band nearby can outweigh that state.", "The empty d shell of Sr is projected on for the shares, and not for the counts.", "The d shell of Sr is wide enough to take in part of the neighbours' states, so its weight in the filled states can be too high.", "These states are calculated without spin–orbit coupling, which would split Hg 5d and I 5p.", "The remaining notes are on the crystal's structure and ground state.", "The gap of a halide in r²SCAN+rVV10 is typically 25 to 35% too narrow, by our tests.", "With spin–orbit coupling a gap in r²SCAN+rVV10 is usually too narrow, so it needn't be nearer the real one than the gap without."], "caution": "Some of these results are doubtful; see the notes after them.", "values": {"filled_shells": {"K 3p": {"electrons_per_atom": 6.0, "centre_eV": -12.97, "lower_mark_eV": -13.0, "upper_mark_eV": -12.9}, "Hg 5d": {"electrons_per_atom": 10.0, "centre_eV": -5.97, "lower_mark_eV": -6.1, "upper_mark_eV": -5.3}, "I 5p": {"electrons_per_atom": 5.6, "centre_eV": -1.16, "lower_mark_eV": -2.5, "upper_mark_eV": -0.4}}, "shares_within_0.3_eV_of_the_valence_band_top_percent": {"I 5p": 95, "Sr 4d": 2, "Hg 5d": 2, "the rest": 1}, "shares_within_0.3_eV_of_the_conduction_band_bottom_percent": {"I 5p": 36, "Sr 4d": 7, "the rest": 57}, "shares_of_the_highest_filled_state_percent": {"I 5p": 97, "Hg 5d": 2, "the rest": 1}, "shares_of_the_lowest_empty_state_percent": {"I 5p": 30, "Sr 4d": 9, "the rest": 61}}, "structure": {"cell": {"a": 10.375, "b": 13.513, "c": 11.316, "beta": 113.34}, "sites": [["K", "4e", 0, 0.3598, 0.25], ["Sr", "4a", 0, 0, 0], ["Hg", "4e", 0, 0.6803, 0.25], ["I", "4e", 0, 0.1033, 0.25], ["I", "8f", 0.1422, 0.2129, 0.6264], ["I", "8f", 0.1753, 0.439, 0.9594]], "relaxed_in": "r²SCAN+rVV10", "starting_structure": "a calculated one from the Alexandria database"}, "ground_state": {"method": "r²SCAN+rVV10", "program": "our DFT code", "energy_above_hull_meV_per_atom": 52, "magnetic_order": "none"}, "notes_on_the_results": {"notes": ["The highest energy at which K 3p holds most of the states is −12.91 eV, and the next band begins 1.00 eV above that.", "The rest of the states lies in shells that aren't named, such as most elements' outer s, or in no orbital, as between the atoms. At the conduction-band bottom it is so large that the named shells are a poor description. Most metals' empty p shells aren't projected on, so their neighbours' counts and shares take in part of that weight."]}, "run_times": {"this_property": ["Our DFT code, r²SCAN+rVV10 single point with density of states, 2 runs (16 atoms, 48 k-points, 294-point k-mesh for the density of states): 46 to 50 s each on 16 vCPUs (AMD EPYC).", "Of these, the runs added for the analysis of the shells (methods run: r²SCAN+rVV10) used 12 vCPU-minutes.", "Of these, the runs added for the analysis of the band edges (methods run: r²SCAN+rVV10) used 13 vCPU-minutes.", "A calculation may also rest on runs that weren't added for it."]}}